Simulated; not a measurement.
{"formula": "BaCaGa2", "space_group": "Pnma", "property": "plasma frequency and Fermi velocity", "method": {"name": "r²SCAN", "program": "The DFT code and BoltzTraP2 26.3.1", "known_error": "In our tests on 28 metals, its plasma frequencies missed the measured ones by 13% in the median and were mostly too high, most of all in the magnets Fe and FeSn, at 1.7 and 2.6 times the measured."}, "notes": ["BoltzTraP2 interpolated the bands from 200 irreducible k-points. The sums over the Fermi surface are at 300 K, without spin–orbit coupling. The plasma frequency is Drude's, unscreened. All electrons are taken to have one mean free path λ, which isn't calculated. Correlations that make electrons heavier are left out."], "structure": {"cell": {"a": 8.317, "b": 7.397, "c": 8.348}, "sites": [["Ba", "4c", 0.0256, 0.25, 0.1722], ["Ca", "4c", 0.1787, 0.25, 0.6743], ["Ga", "8d", 0.1369, 0.5782, 0.4529]], "relaxed_in": "r²SCAN", "starting_structure": "a calculated one from the Alexandria database"}, "values": {"plasma_frequency_eV": 1.2, "rms_fermi_velocity_1e5_m_per_s": 2.47, "resistivity_times_mean_free_path_1e-16_ohm_m2": 93.8, "lowest_plasma_frequency_eV": 1.02, "highest_plasma_frequency_eV": 1.27, "resistivity_times_mean_free_path_along_best_axis_1e-16_ohm_m2": 81.2, "resistivity_times_mean_free_path_along_worst_axis_1e-16_ohm_m2": 124}, "ground_state": {"method": "r²SCAN", "program": "dft", "energy_above_hull_meV_per_atom": 29, "magnetic_order": "none"}, "notes_on_the_results": {"notes": ["The plasma frequency is 1.27 eV along a, 1.27 along b and 1.02 along c, with a root mean square of 1.20. On their own k-mesh, these sums have 0.29 states per eV and atom at the Fermi level.", "The resistivity times λ is 81.2 × 10⁻¹⁶ Ω m² along a, 86.3 along b and 124 along c, with a harmonic mean of 93.8."]}, "run_times": {"this_property": ["r²SCAN single point with band energies, 5 runs (16 atoms, 96 k-points): from 16 s (bands at 39 k-points) to 67 s (bands at 320 k-points) on 16 vCPUs (AMD EPYC), summing to 2.9 min.", "BoltzTraP2, band interpolation and Boltzmann transport, 3 runs (16 atoms): from 2 s (10 bands, 200 irreducible k-points) to 3 s (9 bands, 84 irreducible k-points) on 4 vCPUs (AMD EPYC), summing to 8 s.", "Together these used 47 vCPU-minutes."]}}